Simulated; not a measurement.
{"formula": "Y3HfGa12", "space_group": "P4/mmm", "property": "electric field gradients and quadrupole couplings", "method": {"name": "r²SCAN", "program": "dft", "known_error": "In our tests on 74 crystals, 83 quadrupole couplings of various elements lay typically 10% from the measured ones, and within 25% four times in five, though small ones can be far off."}, "notes": ["The gradients are for atoms at rest. Vzz is the tensor's principal value of largest size. A coupling is the size of eQVzz/h, for the isotope's tabulated quadrupole moment Q (Stone, IAEA, INDC(NDS)-0833, 2021). A site's number counts its element's sites in the structure's order.", "Spin–orbit coupling is left out, which can move the gradients at and beside Hf. In our tests it moved some heavy elements' by next to nothing, and Bi's in Bi₂Se₃ by over half."], "caution": "Some of these results are doubtful; see the notes after them.", "values": {"sites": {"Y1": {"Vzz_1e21_V_per_m2": 0.8, "asymmetry": 0.0}, "Y2": {"Vzz_1e21_V_per_m2": 1.45, "asymmetry": 0.0}, "Hf": {"Vzz_1e21_V_per_m2": -9.15, "asymmetry": 0.0, "isotope": "177Hf", "quadrupole_coupling_size_MHz": 746, "highest_NQR_line_MHz": 160}, "Ga1": {"Vzz_1e21_V_per_m2": 7.84, "asymmetry": 0.0, "Vzz_axis": "along c", "isotope": "69Ga", "quadrupole_coupling_size_MHz": 32.4, "highest_NQR_line_MHz": 16.2}, "Ga2": {"Vzz_1e21_V_per_m2": 7.37, "asymmetry": 0.0, "Vzz_axis": "along c", "isotope": "69Ga", "quadrupole_coupling_size_MHz": 30.5, "highest_NQR_line_MHz": 15.2}, "Ga3": {"Vzz_1e21_V_per_m2": 7.3, "asymmetry": 0.0, "Vzz_axis": "along c", "isotope": "69Ga", "quadrupole_coupling_size_MHz": 30.2, "highest_NQR_line_MHz": 15.1}, "Ga4": {"Vzz_1e21_V_per_m2": 6.86, "asymmetry": 0.07, "Vzz_axis": "at right angles to c", "isotope": "69Ga", "quadrupole_coupling_size_MHz": 28.4, "highest_NQR_line_MHz": 14.2}, "Ga5": {"Vzz_1e21_V_per_m2": 8.16, "asymmetry": 0.01, "Vzz_axis": "at right angles to c", "isotope": "69Ga", "quadrupole_coupling_size_MHz": 33.7, "highest_NQR_line_MHz": 16.9}}}, "structure": {"cell": {"a": 4.2, "c": 16.803}, "sites": [["Y", "1a", 0, 0, 0], ["Y", "2g", 0, 0, 0.2565], ["Hf", "1b", 0, 0, 0.5], ["Ga", "1c", 0.5, 0.5, 0], ["Ga", "1d", 0.5, 0.5, 0.5], ["Ga", "2h", 0.5, 0.5, 0.2512], ["Ga", "4i", 0, 0.5, 0.1277], ["Ga", "4i", 0, 0.5, 0.3823]], "relaxed_in": "r²SCAN", "starting_structure": "a calculated one from the Alexandria database"}, "ground_state": {"method": "r²SCAN", "program": "dft", "energy_above_hull_meV_per_atom": 48, "magnetic_order": "none"}, "notes_on_the_results": {"notes": ["By Löwdin's projections, Ga1's p orbital along the axis of Vzz holds 0.54 electrons, and the two across it 0.72 each on average; Ga2's p orbital along the axis of Vzz holds 0.57 electrons, and the two across it 0.75 each on average; Ga5's p orbital along the axis of Vzz holds 0.56 electrons, and the two across it 0.74 each on average. These counts move charge from anions to cations, so they compare only between sites with like neighbours, and to about 0.03 electron. In our tests an imbalance of under 0.2 electron followed the gradient poorly.", "At Y1, Y2 and Hf, a coarser mesh of k-points may change the gradient by up to a quarter, or by 0.04 × 10²¹ V/m² where it is small."]}, "run_times": {"this_property": ["r²SCAN single point with electric field gradients (16 atoms, 676 k-points): 18 s on 16 vCPUs (AMD EPYC).", "r²SCAN single point with electric field gradients (16 atoms, 288 k-points): 27 s on 4 vCPUs (AMD EPYC).", "r²SCAN single point (16 atoms, 726 k-points): 21 s on 16 vCPUs (AMD EPYC).", "Together these used 12 vCPU-minutes."]}}